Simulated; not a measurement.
{"formula": "Sr3CoNbO7", "space_group": "Cm", "property": "magnetic ground state among collinear orders", "method": {"name": "r²SCAN+U (U = 2.3 eV on Co)", "program": "dft", "known_error": "On oxides and halides with a U in our tests, it told rightly whether a magnet has a net moment or is an antiferromagnet in 158 of 184, missed measured ordered moments by 0.3 μB on average, and gave an order to 10 of 11 that really have none. Its competing phases and elements may have used any of our builds. Put on one zero, their energies agreed within 0.13 meV per atom in nine of ten, but about one magnetic run in fifty ended in another state."}, "notes": ["The moments are spins alone, and a site's is that within a sphere whose radius is about 0.4 of its atom's shortest bond.", "A label such as O3 counts that element's sites, in the structure's order.", "In our tests on oxides, the gap in r²SCAN with a U missed measured ones by 0.5 eV on average, and was about as often too wide as too narrow."], "caution": "Some of these results are doubtful; see the notes after them.", "structure": {"cell": {"a": 21.385, "b": 3.964, "c": 3.911, "beta": 100.23}, "sites": [["Sr", "2a", 0, 0, 0], ["Sr", "2a", 0.1629, 0, 0.1705], ["Sr", "2a", 0.3724, 0, 0.3695], ["Co", "2a", 0.5757, 0, 0.5832], ["Nb", "2a", 0.7781, 0, 0.7784], ["O", "2a", 0.0841, 0, 0.5915], ["O", "2a", 0.2827, 0, 0.7807], ["O", "2a", 0.4837, 0, 0.467], ["O", "2a", 0.5863, 0, 0.0861], ["O", "2a", 0.6885, 0, 0.6875], ["O", "2a", 0.7834, 0, 0.2818], ["O", "2a", 0.876, 0, 0.8702]], "relaxed_in": "r²SCAN+U (U = 2.3 eV on Co)", "starting_structure": "a calculated one from the Materials Project"}, "values": {"magnetic_order": "antiferromagnetic", "kind_of_order_is_decided_in_this_method": false, "net_moment_μB_per_formula_unit": 0.0, "site_moments_μB": {"Co": [2.88, -2.88], "O3": [0.18, -0.18], "O4": [0.05, -0.05]}, "list_of_orders": [{"order": "the ground state's order (spins opposed in all of the Co–Co pairs at 3.92 Å, all at 3.96 Å and half at 10.89 Å)", "energy_meV_per_magnetic_atom": -209}, {"order": "spins opposed in all of the Co–Co pairs at 3.92 Å, none at 3.96 Å and none at 10.89 Å", "energy_meV_per_magnetic_atom": -137}, {"order": "spins opposed in all of the Co–Co pairs at 3.92 Å, none at 3.96 Å and all at 10.89 Å", "energy_meV_per_magnetic_atom": -137}, {"order": "spins opposed in none of the Co–Co pairs at 3.92 Å, all at 3.96 Å and half at 10.89 Å", "energy_meV_per_magnetic_atom": -80}, {"order": "parallel spins", "energy_meV_per_magnetic_atom": 0}]}, "ground_state": {"method": "r²SCAN+U", "program": "dft", "energy_above_hull_meV_per_atom": 48}, "notes_on_the_results": {"notes": ["By their coarse meshes of k-points, the list's energies can be several meV off.", "Another structure of this formula, one from the Materials Project in space group Aea2, lies 16 meV per atom below the crystal.", "Spins are opposed in all of the Co–Co pairs at 3.91 Å and in all at 3.96 Å. The spins form alternating (1 1 −1) layers, 2.8 Å apart. The pairs that O bridges at over 140° are Co–O–Co at 3.91 Å (167°) and 3.96 Å (170°), all opposed.", "This is the lowest state found from seven collinear starts. The list's distances and energies, per Co, are from rougher runs with fewer k-points, on the structure relaxed from parallel spins. With the two compared states relaxed and with the full k-points, this state lies 226 meV per Co below parallel spins. The list leaves out further states, from 0.0 up. In the list, the states at −80 and 0 are metals.", "The electrons with a U may settle in several states, and this is the lowest that a search found in this cell."]}}